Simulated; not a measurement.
{"formula": "Zn2InGa9", "space_group": "P6/mmm", "property": "relaxed structure and formation energy", "method": {"name": "r²SCAN", "program": "dft", "known_error": "On alloys and other crystals with few anions or none in our tests, it missed measured formation enthalpies by 0.05 eV per atom and volumes by 1.5% on average. Its competing phases and elements may have used any of our builds. Put on one zero, their energies agreed within 0.13 meV per atom in nine of ten, but about one magnetic run in fifty ended in another state."}, "notes": ["A learned potential took the relaxation's first steps, and DFT finished it. No distortion of lower symmetry was looked for, except any that an order of spins or orbitals brings, so the crystal may be unstable against one.", "The hull is built from a list of measured and predicted phases of these elements, in the same method. Most of those were relaxed by a learned potential and then loosely by DFT, which in a few left the potential's cell as it was.", "The states at the Fermi level are averaged over about 0.1 eV.", "A label such as Ga1 counts that element's sites, in the structure's order.", "The formation energy is relative to hcp Zn, tetragonal In and α-Ga.", "Our list of phases has no other structure of this formula, so none was compared."], "values": {"formation_energy_eV_per_atom": 0.142, "energy_above_hull_meV_per_atom": 143, "cohesive_energy_eV_per_atom": 2.43, "band_gap_eV": 0.0, "states_at_fermi_level_per_eV_per_atom": 0.35, "unenhanced_sommerfeld_coefficient_mJ_per_K2_per_mol_of_atoms": 0.83, "density_g_per_cm3": 6.36, "volume_Å3_per_atom": 18.98, "magnetic_order": "none", "dimensions_of_bonding": 3, "is_polar": false, "nearest_neighbours_Å": {"Zn–Ga": 2.4, "Ga–Ga": 2.68, "In–Ga": 3.28}, "neighbours": {"Zn": "9 Ga (3 at 2.40 and 6 at 2.85 Å)", "In": "12 Ga at 3.28 Å", "Ga1": "2 Zn at 2.40 Å (180° apart) and 8 Ga at 2.97 Å", "Ga2": "6 Ga (2 at 2.68 and 4 at 2.97 Å), 2 Zn at 2.85 Å and 2 In at 3.28 Å"}, "shortest_distances_of_other_pairs_Å": {"Zn–Zn": 3.79, "In–In": 3.79}, "lowest_mixture_of_other_formulas": [{"formula": "Ga", "share_of_atoms": 0.75}, {"formula": "ZnIn2", "space_group": "Fm-3m", "share_of_atoms": 0.125, "formation_energy_eV_per_atom": -0.011, "structure_is_from": "Alexandria"}, {"formula": "Zn", "share_of_atoms": 0.125}], "energy_above_that_mixture_meV_per_atom": 143}, "structure": {"cell": {"a": 8.328, "c": 3.792}, "sites": [["Zn", "2c", "1/3", "2/3", 0], ["In", "1a", 0, 0, 0], ["Ga", "3f", 0.5, 0, 0], ["Ga", "6m", 0.1856, 0.3712, 0.5]], "relaxed_in": "r²SCAN", "before_relaxation": {"source": "a calculated one from the Alexandria database", "space_group": "P6/mmm", "cell": {"a": 8.674, "c": 3.651}, "sites": [["Zn", "2c", "1/3", "2/3", 0], ["In", "1a", 0, 0, 0], ["Ga", "3f", 0.5, 0, 0], ["Ga", "6m", 0.1854, 0.3708, 0.5]]}}, "notes_on_the_results": {"notes": ["No moments survive from a start with parallel spins."]}, "run_times": {"relaxation_and_ground_state": ["The learned potential PET-MAD, first guess at the structure, which DFT may not use (12 atoms): 6 s on 4 vCPUs (AMD EPYC).", "r²SCAN single point, 3 runs (12 atoms): from 15 s (225 k-points, light settings) to 26 s (54 k-points, spin-polarised) on 4 vCPUs (Intel Xeon), summing to 65 s.", "r²SCAN relaxation, 2 runs (12 atoms): 18 s (250 k-points, 9 steps) and 18 s (468 k-points, 5 steps) on 16 vCPUs (Intel Xeon).", "r²SCAN single point with band energies (12 atoms, 275 k-points, bands at 108 k-points): 12 s on 16 vCPUs (Intel Xeon).", "Together these used 18 vCPU-minutes."]}}